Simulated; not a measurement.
{"formula": "GdSiO3(OH)", "space_group": "P2_1/c", "property": "a calculation that gave no result", "of": {"calculation": "Bader's analysis"}, "method": {"name": "Bader's analysis, for the crystal as relaxed in r²SCAN", "program": "dft"}, "notes": ["The remaining notes are on the crystal's structure and ground state.", "The gap in r²SCAN is typically 20 to 30% too narrow, by our tests.", "r²SCAN can choose the wrong magnetic order, or give one to a crystal that really has none."], "structure": {"cell": {"a": 7.911, "b": 6.396, "c": 6.938, "beta": 113.55}, "sites": [["Gd", "4e", 0.2175, 0.1345, 0.1126], ["H", "4e", 0.452, 0.6801, 0.8735], ["Si", "4e", 0.2414, 0.6116, 0.1297], ["O", "4e", 0.0872, 0.7072, 0.5508], ["O", "4e", 0.2221, 0.0546, 0.7945], ["O", "4e", 0.2711, 0.0296, 0.4519], ["O", "4e", 0.4436, 0.7425, 0.2492]], "relaxed_in": "r²SCAN", "starting_structure": "a calculated one from the Open Quantum Materials Database"}, "ground_state": {"method": "r²SCAN", "program": "dft", "energy_above_hull_meV_per_atom": 22, "magnetic_order": "antiferromagnetic"}, "notes_on_the_results": {"notes": ["The DFT code has no result, since this run didn't finish."]}, "run_times": {"this_calculation": ["r²SCAN single point with Bader charges, stopped by an error, 3 runs (28 atoms, 120 k-points, spin-polarised): 2.4 to 7.0 min each on 16 vCPUs (Intel Xeon), summing to 12 min."]}}